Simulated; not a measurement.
{"formula": "Rh2Se3", "space_group": "R-3c", "property": "relaxed structure and formation energy", "method": {"name": "r²SCAN", "program": "dft", "known_error": "On compounds other than oxides and halides in our tests, it missed measured formation enthalpies by 0.06 eV per atom and volumes by 1.6% on average. Its competing phases and elements may have used any of our builds. Put on one zero, their energies agreed within 0.13 meV per atom in nine of ten, but about one magnetic run in fifty ended in another state."}, "notes": ["A learned potential took the relaxation's first steps, and DFT finished it. No distortion of lower symmetry was looked for, except any that an order of spins or orbitals brings, so the crystal may be unstable against one.", "The hull is built from a list of measured and predicted phases of these elements, in the same method. Most of those were relaxed by a learned potential and then loosely by DFT, which in a few left the potential's cell as it was.", "In our tests the cohesive energies of 22 transition metals missed by 0.4 eV per atom on average, and a compound carries its elements' errors in proportion.", "The formation energy is relative to fcc Rh and trigonal Se."], "caution": "Some of these results are doubtful; see the notes after them.", "structure": {"cell": {"a": 6.299, "c": 16.584}, "sites": [["Rh", "12c", 0, 0, 0.1502], ["Se", "18e", 0.3005, 0, 0.25]], "relaxed_in": "r²SCAN", "before_relaxation": {"source": "a calculated one from the Alexandria database", "space_group": "R-3c", "cell": {"a": 6.358, "c": 16.628}, "sites": [["Rh", "12c", 0, 0, 0.1491], ["Se", "18e", 0.2999, 0, 0.25]]}}, "values": {"formation_energy_eV_per_atom": -0.506, "energy_above_hull_meV_per_atom": 5, "cohesive_energy_eV_per_atom": 4.2, "band_gap_eV": 0.0, "states_at_fermi_level_per_eV_per_atom": 0.05, "unenhanced_sommerfeld_coefficient_mJ_per_K2_per_mol_of_atoms": 0.13, "density_g_per_cm3": 7.74, "volume_Å3_per_atom": 19.0, "magnetic_order": "none", "dimensions_of_bonding": 3, "is_polar": false, "nearest_neighbours_Å": {"Rh–Se": 2.47}, "neighbours": {"Rh": "6 Se (3 at 2.47 and 3 at 2.51 Å) [RhSe₆ octahedron, angles 81 to 101°]", "Se": "4 Rh (2 at 2.47 and 2 at 2.51 Å)"}, "shortest_distances_of_other_pairs_Å": {"Rh–Rh": 3.31}, "lowest_mixture_of_other_formulas": [{"formula": "Rh3Se4", "space_group": "C2/m", "share_of_atoms": 0.7, "formation_energy_eV_per_atom": -0.495, "structure_is_by_analogy": true}, {"formula": "RhSe2", "space_group": "Pnma", "share_of_atoms": 0.3, "formation_energy_eV_per_atom": -0.517, "structure_is_from": "the Materials Project"}], "energy_above_that_mixture_meV_per_atom": -5}, "notes_on_the_results": {"notes": ["The states at the Fermi level are averaged over about 0.1 eV. Its bands overlap so little that this average may be what gives it most of them, so they and the Sommerfeld coefficient are only rough.", "Through its 6 Se, Rh shares a face with 1 Rh, edges with 3 Rh, and corners with 9 Rh (Rh–Se–Rh 119 to 133°).", "The crystal lies 5 meV per atom above another structure of this formula, one from the Materials Project in space group Pbcn. That structure has a formation energy of −0.512 eV per atom and 18.3 Å³ per atom, and is listed with 20 atoms in its primitive cell. On its own mesh of k-points, that structure's gap is zero in r²SCAN. The Materials Project or the COD lists a sample in that space group.", "The relaxed crystal is itself among the listed phases, one built by analogy with a form of Rh₂S₃.", "No lower state came from starting with parallel spins.", "It has no gap, as the valence and conduction bands overlap, by at least 0.07 eV.", "Its bands, in r²SCAN, touch or overlap only slightly, and that functional can close a real gap."]}, "run_times": {"relaxation_and_ground_state": ["The learned potential PET-MAD, first guess at the structure, which DFT may not use (10 atoms): 9 s on 4 vCPUs (AMD EPYC).", "r²SCAN single point, 5 runs (10 atoms): from 8 s (6×6×6 k-mesh, light settings) to 19 s (6×6×6 k-mesh, spin-polarised, light settings) on 4 vCPUs (AMD EPYC), summing to 71 s.", "r²SCAN relaxation (10 atoms, 6×6×6 k-mesh, 5 steps): 12 s on 16 vCPUs (AMD EPYC).", "r²SCAN single point with band energies, 2 runs (10 atoms, 320 k-points): 11 s (bands at 162 k-points) and 19 s (bands at 417 k-points) on 16 vCPUs (AMD EPYC).", "r²SCAN single point with band energies (10 atoms, 320 k-points, bands at 8 k-points): 13 s on 4 vCPUs (AMD EPYC).", "Together these used 17 vCPU-minutes."]}}